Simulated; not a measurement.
{"formula": "Co2IrPd", "space_group": "P4/mmm", "property": "magnetic ground state among collinear orders", "method": {"name": "r²SCAN", "program": "dft", "known_error": "On metals of V to Ni other than oxides and halides in our tests, it told rightly whether a magnet has a net moment or is an antiferromagnet in 82 of 96, made strong magnets' net moments 14% too large on average, and gave moments to 13 of 22 that have no magnetic order. Its competing phases and elements may have used any of our builds. Put on one zero, their energies agreed within 0.13 meV per atom in nine of ten, but about one magnetic run in fifty ended in another state."}, "notes": ["The moments are spins alone, and a site's is that within a sphere whose radius is about 0.4 of its atom's shortest bond.", "The values with spin–orbit coupling rest on a further run, with no atom moved and the spins started along c. All the others leave it out.", "Moments that are too large can reverse the polarisation's sign, as they do in iron.", "r²SCAN puts the magnetic metals Cr, Fe and Co too low in energy beside many of their compounds, so one that has been made can seem unstable, most of all where that element is among its competing phases.", "In our tests r²SCAN made most magnetic metals' net moments too large, a few by over half. A weak moment can be several times too large, and even a large one may not be real.", "The magnetic orders were compared without spin–orbit coupling, which is strong on Ir, and can change which is lowest."], "caution": "Some of these results are doubtful; see the notes after them.", "structure": {"cell": {"a": 2.692, "c": 7.256}, "sites": [["Co", "2g", 0, 0, 0.2447], ["Ir", "1c", 0.5, 0.5, 0], ["Pd", "1d", 0.5, 0.5, 0.5]], "relaxed_in": "r²SCAN", "starting_structure": "a calculated one from the Alexandria database"}, "values": {"magnetic_order": "ferromagnetic", "kind_of_order_is_decided_in_this_method": true, "net_moment_μB_per_formula_unit": 5.46, "magnetisation_T": 1.21, "site_moments_μB": {"Co": 2.22, "Ir": 0.83, "Pd": 0.37}, "spin_polarisation_at_fermi_level_percent": -50, "with_spin_orbit": {"sizes_of_spin_moments_μB": {"Co": 2.21, "Ir": 0.79, "Pd": 0.37}, "net_spin_moment_μB_per_formula_unit": 5.39}, "without_it_on_the_same_k_points": {"sizes_of_spin_moments_μB": {"Co": 2.22, "Ir": 0.83, "Pd": 0.37}, "net_spin_moment_μB_per_formula_unit": 5.45}, "list_of_orders": [{"order": "parallel spins", "energy_meV_per_magnetic_atom": 0}, {"order": "spins opposed in none of the Co–Ir pairs at 2.60 Å, none of the Co–Co pairs at 2.69 Å and all at 3.70 Å", "energy_meV_per_magnetic_atom": 39}, {"order": "spins opposed in half of the Co–Co pairs at 2.69 Å and none at 3.70 Å (no moment on Ir)", "energy_meV_per_magnetic_atom": 66}]}, "ground_state": {"method": "r²SCAN", "program": "dft", "energy_above_hull_meV_per_atom": 64}, "notes_on_the_results": {"notes": ["By their coarse meshes of k-points, the list's energies can be several meV off.", "The polarisation is averaged over about 0.1 eV, and is negative since it favours the minority spin.", "This is the lowest state found from 15 collinear starts. The list's distances and energies, per Co, are from rougher runs with fewer k-points, on the structure relaxed from parallel spins. With the two compared states relaxed and with the full k-points, the best other state lies 39 meV per Co higher. The list leaves out further states, from +70 up."]}}